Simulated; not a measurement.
{"formula": "Sr2MgSbAs", "space_group": "Cmc2_1", "property": "band gap", "method": {"name": "HSE06, without phonons or spin–orbit coupling, but for the values that name the coupling", "program": "dft", "known_error": "In our tests on 150 semiconductors to which it gave 1 to 4 eV, HSE06 missed the measured gap by 0.3 eV on average, and was up to about 1 eV too narrow in ionic ones."}, "notes": ["The change that spin–orbit coupling makes to the gap is from HSE06 made self-consistent with it.", "In our tests on 16 gaps under 4 eV, HSE06 with the coupling was 0.2 eV narrower than measured on average, and it can be 1 eV narrower in an ionic crystal.", "Coordinates of k are in the reciprocal axes of the conventional cell."], "structure": {"cell": {"a": 4.555, "b": 17.025, "c": 8.041}, "sites": [["Sr", "4a", 0, 0.0393, 0], ["Sr", "4a", 0, 0.2129, 0.3603], ["Mg", "4a", 0, 0.403, 0.1572], ["Sb", "4a", 0, 0.4332, 0.7966], ["As", "4a", 0, 0.1697, 0.7377]], "relaxed_in": "r²SCAN+rVV10", "starting_structure": "a calculated one from the Open Quantum Materials Database"}, "values": {"band_gap_eV": 1.45, "gap_type": "indirect", "valence_top_at": "Γ", "conduction_bottom_at": "zone-boundary point k = (0, 1, 0)", "least_direct_gap_eV": 1.51, "least_direct_gap_at": "Γ", "band_gap_with_spin_orbit_eV": 1.35, "least_direct_gap_with_spin_orbit_eV": 1.41}, "ground_state": {"method": "r²SCAN+rVV10", "program": "dft", "energy_above_hull_meV_per_atom": 5, "band_gap_eV": 1.21, "band_gap_with_spin_orbit_eV": 1.13, "magnetic_order": "none"}, "run_times": {"this_property": ["HSE06 single point with band energies, 2 runs (10 atoms, bands at 1 k-point): 14 s (10 k-points) and 40 s (48 k-points) on 16 vCPUs (AMD EPYC).", "HSE06+SOC single point with band energies (10 atoms, 10 k-points, bands at 1 k-point): 79 s on 16 vCPUs (AMD EPYC).", "Together these used 35 vCPU-minutes."]}}